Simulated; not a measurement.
{"pair": "Rh–Ir", "atomic_numbers": [45, 77], "series": ["Short-range repulsion between Rh and another atom", "Short-range repulsion between Ir and another atom"], "about": "The energy of two neutral atoms as they're pushed together, over that of the separate atoms in the same method. It sets how an ion scatters and slows in plasma etching, sputtering and implantation. Each value is that of the lowest electronic state found with the nuclei at rest. A real collision can be too fast to stay in that state, and can eject electrons, and in a solid the neighbours change the last few eV.", "method": "All-electron calculations in PySCF, spin-unrestricted, with scalar relativity (spin-free X2C), Gaussian nuclei, density fitting and no spin–orbit coupling. The basis is Dyall's uncontracted all-electron triple-zeta one, to which we added even-tempered diffuse functions, and d and f functions in its gaps. It has no counterpoise correction. Of the functionals, r²SCAN is the main one, and only ωB97M-V has a term for dispersion.", "search": "At each distance r²SCAN searched the spins and the numbers of filled σ, π, δ and φ orbitals, in the like double-zeta basis, with real orbitals and the symmetry C2v. It moved one electron at a time, tried the neighbouring distances' configurations and orbitals, and tried opposite spins on the two atoms. The other methods ranked up to twelve of its configurations within 2 eV of its lowest, in that basis. Its own lowest few and each of theirs were then run in the triple-zeta basis, where each method gives its lowest. They all start from r²SCAN's orbitals, so they can miss a state that it puts higher or lacks, as where Hartree–Fock would part the two spins further, or slide into another of the same symmetry. No solution's stability was tested, so one may be a saddle point, and too high. For each free atom, up to eight within 2 eV were run in every method. A d-block atom was also run from every high-spin filling of its s and d orbitals, and of their hybrids. Under about 100 eV, Hartree–Fock then made a like search of its own for the pair, and gives the lower of its two results. MP2 and CCSD(T) weren't run on that search's states.", "correlated_methods": "CCSD(T) is unrestricted MP2 in the triple-zeta basis, plus the difference between CCSD(T) and MP2 in the double-zeta one, without its highest empty orbitals. For the pair it's the lowest over the configurations that are lowest in r²SCAN, ωB97M-V or MP2. A run with an amplitude over 0.6 has broken down, and isn't counted, for the pair or for an atom. CCSD(T) also needs the same Hartree–Fock determinant in both bases. So under 100 eV it isn't given where a jump in the difference between their MP2 correlation energies suggests otherwise, as at about 0.2% of points. MP2 and CCSD(T) correlate the outer 18 of the 122 electrons, and are given only at distances where a gap still lies between those and the rest. In MP2 tests of four heavy pairs that freeze shallow shells, that raised the repulsion by up to 4% at 20 to 110 eV, and by up to 16% at a few eV.", "formulas": "ZBL, Kr–C and Molière aren't calculations of this pair. They're the general screened Coulomb formulas that simulators of sputtering and implantation use, with the last two on Firsov's screening length, as in SDTrimSP's manual (Mutzke et al., report IPP 2019-02).", "numerical_checks": "A sample of 89 pairs was searched again, about twice as widely. Atoms with open d shells are the hardest to search, and there is one such atom in 39 of those pairs, and two in 14. Of the sample's 1845 distances, the second search was over 0.05 eV lower at 5 (at worst by 0.08 eV, for Mg–La at 2.2 Å, or 4% of its energy of 2.11 eV), and the first at 4 (at worst by 0.12 eV, for Br–Zr at 2 Å, or 7.1% of its energy of -1.67 eV). At 24 test geometries of 12 pairs, a much finer grid, exact integrals on the same density, and dropping fewer nearly dependent functions each moved r²SCAN's repulsion by at most 0.004 eV, and at most 0.7%.", "lab_check": "This sort of pair hasn't been checked against measurements, which we have only for pairs of noble gases. Pairs of noble gases missed our check against 26 curves of 14 pairs, which were fitted to the scattering of fast beams between 1954 and 1974, and mostly come from one review (Leonas, Sov. Phys. Usp. 15, 266 (1973)). At the middles of those curves, from 0.4 to 78 eV, r²SCAN's closest approach is off by a mean 5.4% (the mark was 5%, the signed mean is +3.7% and the worst 13%), CCSD(T)'s by 5.4% and the ZBL formula's by 9.7%. In its changes between pairs, of a mean 0.61 Å, r²SCAN is off by 21% (the mark was a third), with the right sign in 219 of the 222 over 0.1 Å.", "doubts": ["All the methods lack spin–orbit coupling, which is strong in Ir. In rough tests of six pairs with W, Pt, Pb or Bi (smeared r²SCAN without spin, in the double-zeta basis), it raised the repulsion by 8 to 48% at 2 to 5 eV, and moved it by up to 5% near 35 eV, and by at most 0.6% over 200 eV. So the last few eV are probably too low, and the free atom's spin needn't be the real one's.", "Some of these results are doubtful; see the notes after them."], "free_atoms_in_r²SCAN": {"Rh": {"spin": 3, "highest_filled_level_eV": -4.94, "spin_in_other_methods": {"LDA": 1}}, "Ir": {"spin": 3, "highest_filled_level_eV": -5.71}}, "energies_eV": [{"distance_Å": 0.4, "r²SCAN": 7805.4, "LDA": 7783.5, "PBE0": 7800.3, "ωB97M-V": 7804.7, "Hartree–Fock": 7815.2, "MP2": 7812.0, "CCSD(T)": 7812.6, "ZBL": 8508.7, "Kr–C": 7471.2, "Molière": 9010.9}, {"distance_Å": 0.45, "r²SCAN": 5406.6, "LDA": 5390.0, "PBE0": 5402.6, "ωB97M-V": 5405.9, "Hartree–Fock": 5412.3, "ZBL": 6001.7, "Kr–C": 5206.8, "Molière": 6526.4}, {"distance_Å": 0.5, "r²SCAN": 3835.3, "LDA": 3821.7, "PBE0": 3832.5, "ωB97M-V": 3835.1, "Hartree–Fock": 3840.6, "ZBL": 4330.6, "Kr–C": 3710.9, "Molière": 4798.6}, {"distance_Å": 0.6, "r²SCAN": 2081.5, "LDA": 2071.8, "PBE0": 2080.0, "ωB97M-V": 2082.0, "Hartree–Fock": 2086.5, "ZBL": 2376.8, "Kr–C": 1987.6, "Molière": 2679.0}, {"distance_Å": 0.7, "r²SCAN": 1193.6, "LDA": 1185.8, "PBE0": 1192.7, "ωB97M-V": 1194.3, "Hartree–Fock": 1198.9, "ZBL": 1375.3, "Kr–C": 1122.7, "Molière": 1541.3}, {"distance_Å": 0.8, "r²SCAN": 693.5, "LDA": 687.3, "PBE0": 692.8, "ωB97M-V": 694.1, "Hartree–Fock": 698.3, "ZBL": 827.8, "Kr–C": 658.5, "Molière": 905.8}, {"distance_Å": 0.9, "r²SCAN": 408.2, "LDA": 403.4, "PBE0": 407.7, "ωB97M-V": 408.7, "Hartree–Fock": 412.0, "ZBL": 514.3, "Kr–C": 396.9, "Molière": 540.9}, {"distance_Å": 1.0, "r²SCAN": 244.2, "LDA": 240.3, "PBE0": 243.9, "ωB97M-V": 244.5, "Hartree–Fock": 247.6, "MP2": 245.0, "CCSD(T)": 245.8, "ZBL": 328.1, "Kr–C": 244.0, "Molière": 327.0}, {"distance_Å": 1.1, "r²SCAN": 147.3, "LDA": 143.7, "PBE0": 147.1, "ωB97M-V": 147.5, "Hartree–Fock": 150.9, "MP2": 147.5, "CCSD(T)": 148.4, "ZBL": 214.2, "Kr–C": 152.2, "Molière": 199.7}, {"distance_Å": 1.2, "r²SCAN": 88.82, "LDA": 85.37, "PBE0": 88.68, "ωB97M-V": 89.06, "Hartree–Fock": 92.83, "MP2": 88.52, "CCSD(T)": 89.53, "ZBL": 142.9, "Kr–C": 96.03, "Molière": 123.0}, {"distance_Å": 1.3, "r²SCAN": 53.07, "LDA": 49.56, "PBE0": 53.04, "ωB97M-V": 53.26, "Hartree–Fock": 57.81, "MP2": 52.17, "CCSD(T)": 53.49, "ZBL": 97.11, "Kr–C": 61.12, "Molière": 76.27}, {"distance_Å": 1.4, "r²SCAN": 31.15, "LDA": 27.71, "PBE0": 31.28, "ωB97M-V": 31.5, "Hartree–Fock": 36.7, "MP2": 29.81, "CCSD(T)": 31.49, "ZBL": 67.15, "Kr–C": 39.18, "Molière": 47.58}, {"distance_Å": 1.5, "r²SCAN": 17.29, "LDA": 14.3, "PBE0": 17.64, "ωB97M-V": 18.05, "Hartree–Fock": 23.29, "MP2": 15.99, "CCSD(T)": 18.07, "ZBL": 47.17, "Kr–C": 25.27, "Molière": 29.83}, {"distance_Å": 1.6, "r²SCAN": 8.784, "LDA": 5.875, "PBE0": 9.244, "ωB97M-V": 9.656, "Hartree–Fock": 15.18, "MP2": 7.36, "CCSD(T)": 9.519, "ZBL": 33.6, "Kr–C": 16.37, "Molière": 18.79}, {"distance_Å": 1.8, "r²SCAN": 0.273, "LDA": -2.462, "PBE0": 0.707, "ωB97M-V": 1.106, "Hartree–Fock": 6.725, "MP2": -0.876, "CCSD(T)": 0.843, "ZBL": 17.67, "Kr–C": 6.957, "Molière": 7.538}, {"distance_Å": 2.0, "r²SCAN": -2.808, "LDA": -5.075, "PBE0": -2.076, "ωB97M-V": -1.676, "Hartree–Fock": 2.69, "MP2": -3.728, "CCSD(T)": -2.049, "ZBL": 9.655, "Kr–C": 2.995, "Molière": 3.062}, {"distance_Å": 2.2, "r²SCAN": -3.531, "LDA": -5.661, "PBE0": -2.881, "ωB97M-V": -2.551, "Hartree–Fock": 1.039, "MP2": -3.293, "CCSD(T)": -2.904, "ZBL": 5.431, "Kr–C": 1.302, "Molière": 1.256}], "closest_approach": {"about": "The turning point of a head-on collision with that energy in the centre-of-mass frame, by interpolating each method's energies.", "values": [{"energy_eV": 1, "distance_Å": {"r²SCAN": 1.772, "LDA": 1.69, "PBE0": 1.787, "ωB97M-V": 1.805, "MP2": 1.732, "CCSD(T)": 1.793, "ZBL": 2.829, "Kr–C": 2.264, "Molière": 2.252}, "formulas'_errors_in_%_of_r²SCAN's_distance": {"ZBL": 59.7, "Kr–C": 27.8, "Molière": 27.1}, "of_the_methods_but_Hartree–Fock": {"spread_in_%_of_r²SCAN's_distance": 6.5, "against_ZBL": "all stop the atoms closer together"}}, {"energy_eV": 3, "distance_Å": {"r²SCAN": 1.712, "LDA": 1.649, "PBE0": 1.721, "ωB97M-V": 1.732, "Hartree–Fock": 1.977, "MP2": 1.68, "CCSD(T)": 1.726, "ZBL": 2.415, "Kr–C": 2.0, "Molière": 2.005}, "formulas'_errors_in_%_of_r²SCAN's_distance": {"ZBL": 41.1, "Kr–C": 16.8, "Molière": 17.1}, "of_the_methods_but_Hartree–Fock": {"spread_in_%_of_r²SCAN's_distance": 4.9, "against_ZBL": "all stop the atoms closer together"}}, {"energy_eV": 10, "distance_Å": {"r²SCAN": 1.582, "LDA": 1.545, "PBE0": 1.589, "ωB97M-V": 1.595, "Hartree–Fock": 1.703, "MP2": 1.564, "CCSD(T)": 1.593, "ZBL": 1.988, "Kr–C": 1.715, "Molière": 1.738}, "formulas'_errors_in_%_of_r²SCAN's_distance": {"ZBL": 25.6, "Kr–C": 8.4, "Molière": 9.8}, "of_the_methods_but_Hartree–Fock": {"spread_in_%_of_r²SCAN's_distance": 3.2, "against_ZBL": "all stop the atoms closer together"}}, {"energy_eV": 30, "distance_Å": {"r²SCAN": 1.407, "LDA": 1.387, "PBE0": 1.408, "ωB97M-V": 1.409, "Hartree–Fock": 1.444, "MP2": 1.399, "CCSD(T)": 1.409, "ZBL": 1.634, "Kr–C": 1.461, "Molière": 1.499}, "formulas'_errors_in_%_of_r²SCAN's_distance": {"ZBL": 16.2, "Kr–C": 3.8, "Molière": 6.5}, "of_the_methods_but_Hartree–Fock": {"spread_in_%_of_r²SCAN's_distance": 1.6, "against_ZBL": "all stop the atoms closer together"}}, {"energy_eV": 100, "distance_Å": {"r²SCAN": 1.177, "LDA": 1.17, "PBE0": 1.176, "ωB97M-V": 1.177, "Hartree–Fock": 1.185, "MP2": 1.176, "CCSD(T)": 1.178, "ZBL": 1.292, "Kr–C": 1.191, "Molière": 1.243}, "formulas'_errors_in_%_of_r²SCAN's_distance": {"ZBL": 9.8, "Kr–C": 1.2, "Molière": 5.7}, "of_the_methods_but_Hartree–Fock": {"spread_in_%_of_r²SCAN's_distance": 0.7, "against_ZBL": "all stop the atoms closer together"}}, {"energy_eV": 300, "distance_Å": {"r²SCAN": 0.96, "LDA": 0.957, "PBE0": 0.959, "ωB97M-V": 0.96, "Hartree–Fock": 0.962, "ZBL": 1.021, "Kr–C": 0.957, "Molière": 1.017}, "formulas'_errors_in_%_of_r²SCAN's_distance": {"ZBL": 6.3, "Kr–C": -0.3, "Molière": 6.0}, "of_the_methods_but_Hartree–Fock": {"spread_in_%_of_r²SCAN's_distance": 0.3, "against_ZBL": "all stop the atoms closer together"}}, {"energy_eV": 1000, "distance_Å": {"r²SCAN": 0.732, "LDA": 0.731, "PBE0": 0.732, "ωB97M-V": 0.732, "Hartree–Fock": 0.733, "ZBL": 0.762, "Kr–C": 0.721, "Molière": 0.781}, "formulas'_errors_in_%_of_r²SCAN's_distance": {"ZBL": 4.0, "Kr–C": -1.5, "Molière": 6.7}, "of_the_methods_but_Hartree–Fock": {"spread_in_%_of_r²SCAN's_distance": 0.2, "against_ZBL": "all stop the atoms closer together"}}, {"energy_eV": 3000, "distance_Å": {"r²SCAN": 0.539, "LDA": 0.538, "PBE0": 0.538, "ωB97M-V": 0.539, "Hartree–Fock": 0.539, "ZBL": 0.56, "Kr–C": 0.533, "Molière": 0.58}, "formulas'_errors_in_%_of_r²SCAN's_distance": {"ZBL": 4.0, "Kr–C": -1.1, "Molière": 7.7}, "of_the_methods_but_Hartree–Fock": {"spread_in_%_of_r²SCAN's_distance": 0.1, "against_ZBL": "all stop the atoms closer together"}}]}, "momentum_transfer_cross_section": {"about": "The classical scattering integral of 1 − cos θ over the impact area, at that energy in the centre-of-mass frame, by our own quadrature. A calculated curve counts only where it's positive, so the pair's attraction is left out. The nuclear stopping is the energy that the moving atom loses to one at rest, integrated over the impact area, and so is that area times half its loss in a head-on collision. It's for the elements' mean masses, and leaves out electronic stopping.", "values": [{"energy_eV": 100, "area_Å²": {"r²SCAN": 4.9, "LDA": 4.83, "PBE0": 4.9, "ωB97M-V": 4.9, "MP2": 4.89, "CCSD(T)": 4.91, "ZBL": 6.02, "Kr–C": 5.03, "Molière": 5.42}, "formulas'_errors_in_%_of_r²SCAN's_area": {"ZBL": 22.9, "Kr–C": 2.7, "Molière": 10.5}, "nuclear_stopping": {"Rh on Ir": {"energy_in_the_laboratory_eV": 154, "eV_Å²": {"r²SCAN": 342.0, "ZBL": 420.0}}, "Ir on Rh": {"energy_in_the_laboratory_eV": 287, "eV_Å²": {"r²SCAN": 638.0, "ZBL": 785.0}}}}, {"energy_eV": 300, "area_Å²": {"r²SCAN": 3.34, "LDA": 3.32, "PBE0": 3.34, "ωB97M-V": 3.34, "ZBL": 3.82, "Kr–C": 3.33, "Molière": 3.71}, "formulas'_errors_in_%_of_r²SCAN's_area": {"ZBL": 14.5, "Kr–C": -0.2, "Molière": 11.2}, "nuclear_stopping": {"Rh on Ir": {"energy_in_the_laboratory_eV": 461, "eV_Å²": {"r²SCAN": 699.0, "ZBL": 800.0}}, "Ir on Rh": {"energy_in_the_laboratory_eV": 860, "eV_Å²": {"r²SCAN": 1300.0, "ZBL": 1490.0}}}}, {"energy_eV": 1000, "area_Å²": {"r²SCAN": 2.01, "LDA": 2.0, "PBE0": 2.01, "ωB97M-V": 2.01, "ZBL": 2.19, "Kr–C": 1.96, "Molière": 2.27}, "formulas'_errors_in_%_of_r²SCAN's_area": {"ZBL": 9.1, "Kr–C": -2.6, "Molière": 12.9}, "nuclear_stopping": {"Rh on Ir": {"energy_in_the_laboratory_eV": 1535, "eV_Å²": {"r²SCAN": 1400.0, "ZBL": 1530.0}}, "Ir on Rh": {"energy_in_the_laboratory_eV": 2868, "eV_Å²": {"r²SCAN": 2620.0, "ZBL": 2850.0}}}}, {"energy_eV": 3000, "area_Å²": {"r²SCAN": 1.14, "LDA": 1.14, "PBE0": 1.14, "ωB97M-V": 1.14, "ZBL": 1.23, "Kr–C": 1.11, "Molière": 1.31}, "formulas'_errors_in_%_of_r²SCAN's_area": {"ZBL": 7.5, "Kr–C": -2.9, "Molière": 15.1}, "nuclear_stopping": {"Rh on Ir": {"energy_in_the_laboratory_eV": 4606, "eV_Å²": {"r²SCAN": 2390.0, "ZBL": 2570.0}}, "Ir on Rh": {"energy_in_the_laboratory_eV": 8604, "eV_Å²": {"r²SCAN": 4460.0, "ZBL": 4790.0}}}}]}, "electronic_states": {"about": "In r²SCAN. The screening is the energy as a share of the bare nuclei's repulsion. The spin is the excess of electrons with one spin over those with the other, or 2S. Where S² is well over S(S + 1), the determinant mixes several spin states, and its spin needn't be the true ground state's. Other methods' spins are given where their lowest configuration's differs. A dipole is positive if the second atom's end is. The next configuration's energy is over the lowest's, and is given only where one that was run lies within 1 eV. It has to differ in its numbers of σ, π, δ or φ electrons, or of doubly filled orbitals.", "values": [{"distance_Å": 0.4, "screening": 0.0626, "electrons": "43 σ, 50 π, 24 δ, 5 φ", "spin": 4, "S²": 6.01, "highest_filled_level_eV": -4.66, "dipole_D": -1.26, "next_configuration_eV": 0.04, "starts_tried": 20}, {"distance_Å": 0.45, "screening": 0.0488, "electrons": "43 σ, 51 π, 24 δ, 4 φ", "spin": 2, "S²": 2.41, "highest_filled_level_eV": -4.17, "dipole_D": 0.32, "spin_in_other_methods": {"ωB97M-V": 0}, "next_configuration_eV": 0.32, "starts_tried": 19}, {"distance_Å": 0.5, "screening": 0.0384, "electrons": "43 σ, 51 π, 24 δ, 4 φ", "spin": 2, "S²": 2.02, "highest_filled_level_eV": -3.84, "dipole_D": -1.76, "next_configuration_eV": 0.17, "starts_tried": 18}, {"distance_Å": 0.6, "screening": 0.025, "electrons": "44 σ, 50 π, 24 δ, 4 φ", "spin": 4, "S²": 6.01, "highest_filled_level_eV": -4.29, "dipole_D": 0.83, "next_configuration_eV": 0.6, "starts_tried": 20}, {"distance_Å": 0.7, "screening": 0.0167, "electrons": "44 σ, 50 π, 24 δ, 4 φ", "spin": 2, "S²": 2.63, "highest_filled_level_eV": -4.49, "dipole_D": -0.76, "spin_in_other_methods": {"Hartree–Fock": 4}, "next_configuration_eV": 0.16, "starts_tried": 25}, {"distance_Å": 0.8, "screening": 0.0111, "electrons": "44 σ, 50 π, 24 δ, 4 φ", "spin": 2, "S²": 2.2, "highest_filled_level_eV": -4.22, "dipole_D": -1.07, "next_configuration_eV": 0.44, "starts_tried": 19}, {"distance_Å": 0.9, "screening": 0.00736, "electrons": "44 σ, 50 π, 24 δ, 4 φ", "spin": 2, "S²": 2.09, "highest_filled_level_eV": -4.57, "dipole_D": -1.05, "next_configuration_eV": 0.39, "starts_tried": 25}, {"distance_Å": 1.0, "screening": 0.0049, "electrons": "44 σ, 50 π, 24 δ, 4 φ", "spin": 2, "S²": 2.1, "highest_filled_level_eV": -4.42, "dipole_D": -1.09, "next_configuration_eV": 0.04, "starts_tried": 19}, {"distance_Å": 1.1, "screening": 0.00325, "electrons": "45 σ, 49 π, 24 δ, 4 φ", "spin": 2, "S²": 2.01, "highest_filled_level_eV": -4.36, "dipole_D": -0.58, "next_configuration_eV": 0.34, "starts_tried": 19}, {"distance_Å": 1.2, "screening": 0.00214, "electrons": "45 σ, 49 π, 24 δ, 4 φ", "spin": 2, "S²": 2.0, "highest_filled_level_eV": -4.08, "dipole_D": -0.26, "spin_in_other_methods": {"LDA": 0, "ωB97M-V": 0, "MP2": 0, "CCSD(T)": 0}, "next_configuration_eV": 0.14, "starts_tried": 39}, {"distance_Å": 1.3, "screening": 0.00138, "electrons": "46 σ, 48 π, 24 δ, 4 φ", "spin": 0, "S²": 0.0, "highest_filled_level_eV": -4.02, "dipole_D": 2.09, "spin_in_other_methods": {"Hartree–Fock": 2}, "next_configuration_eV": 0.19, "starts_tried": 35}, {"distance_Å": 1.4, "screening": 0.000874, "electrons": "46 σ, 48 π, 24 δ, 4 φ", "spin": 0, "S²": 0.0, "highest_filled_level_eV": -4.05, "dipole_D": 2.17, "spin_in_other_methods": {"Hartree–Fock": 2}, "next_configuration_eV": 0.05, "starts_tried": 39}, {"distance_Å": 1.5, "screening": 0.00052, "electrons": "45 σ, 49 π, 24 δ, 4 φ", "spin": 2, "S²": 2.01, "highest_filled_level_eV": -3.86, "dipole_D": 0.22, "spin_in_other_methods": {"MP2": 0}, "next_configuration_eV": 0.49, "starts_tried": 36}, {"distance_Å": 1.6, "screening": 0.000282, "electrons": "45 σ, 49 π, 24 δ, 4 φ", "spin": 2, "S²": 2.01, "highest_filled_level_eV": -4.29, "dipole_D": 0.16, "spin_in_other_methods": {"MP2": 0}, "next_configuration_eV": 0.3, "starts_tried": 37}, {"distance_Å": 1.8, "screening": 9.87e-06, "electrons": "44 σ, 50 π, 24 δ, 4 φ", "spin": 2, "S²": 2.13, "highest_filled_level_eV": -4.15, "dipole_D": -1.73, "next_configuration_eV": 0.15, "starts_tried": 46}, {"distance_Å": 2.0, "screening": -0.000113, "electrons": "45 σ, 50 π, 23 δ, 4 φ", "spin": 4, "S²": 6.04, "highest_filled_level_eV": -4.67, "dipole_D": -1.23, "spin_in_other_methods": {"LDA": 2, "MP2": 2, "CCSD(T)": 2}, "next_configuration_eV": 0.2, "starts_tried": 41}, {"distance_Å": 2.2, "screening": -0.000156, "electrons": "45 σ, 50 π, 23 δ, 4 φ", "spin": 4, "S²": 6.05, "highest_filled_level_eV": -4.59, "dipole_D": -1.69, "next_configuration_eV": 0.62, "starts_tried": 38}]}, "convergence_with_the_basis": [{"distance_Å": 0.5, "r²SCAN_eV": {"double_zeta": 3868.9, "triple_zeta": 3835.3, "quadruple_zeta": 3827.0}, "triple_over_quadruple_in_%": 0.2}, {"distance_Å": 1.0, "r²SCAN_eV": {"double_zeta": 248.9, "triple_zeta": 244.2, "quadruple_zeta": 241.9}, "triple_over_quadruple_in_%": 1.0}, {"distance_Å": 1.4, "r²SCAN_eV": {"double_zeta": 32.46, "triple_zeta": 31.15, "quadruple_zeta": 30.91}, "triple_over_quadruple_in_%": 0.8}, {"distance_Å": 1.6, "r²SCAN_eV": {"double_zeta": 9.393, "triple_zeta": 8.784, "quadruple_zeta": 8.706}, "triple_over_quadruple_in_%": 0.9}], "against_VASP": {"about": "How close VASP's PAW files can come. These are other runs than those above: r²SCAN without spin and with Fermi smearing of 0.3 eV, for the pair and its atoms, so that both codes treat spin and occupations alike. The values are free energies. VASP had its PBE-made files, a cubic box of 11 Å and the stated cutoff. Its error is against PySCF with all electrons, and includes those of its frozen cores, its overlapping spheres, its cutoff and its box, and that of PySCF's basis. The box's reached 3.5% in tests with Cs, at 3 eV. VASP's error is given as a percentage only where the all-electron repulsion is over 3 eV. A null is a run that didn't converge or finish, as VASP's may not where its spheres overlap far.", "values": [{"distance_Å": 1.1, "all_electrons_eV": 146.1, "VASP_eV": {"Rh and Ir at 400 eV": 48.47, "Rh_pv and Ir at 400 eV": 95.0, "Rh_sv_GW and Ir_sv_GW at 900 eV": 169.1}, "error_in_%": {"Rh and Ir at 400 eV": -66.8, "Rh_pv and Ir at 400 eV": -35.0, "Rh_sv_GW and Ir_sv_GW at 900 eV": 15.7}}, {"distance_Å": 1.2, "all_electrons_eV": 87.59, "VASP_eV": {"Rh and Ir at 400 eV": 29.64, "Rh_pv and Ir at 400 eV": 59.08, "Rh_sv_GW and Ir_sv_GW at 900 eV": 100.6}, "error_in_%": {"Rh and Ir at 400 eV": -66.2, "Rh_pv and Ir at 400 eV": -32.5, "Rh_sv_GW and Ir_sv_GW at 900 eV": 14.9}}, {"distance_Å": 1.3, "all_electrons_eV": 51.85, "VASP_eV": {"Rh and Ir at 400 eV": 18.23, "Rh_pv and Ir at 400 eV": 36.61, "Rh_sv_GW and Ir_sv_GW at 900 eV": 58.37}, "error_in_%": {"Rh and Ir at 400 eV": -64.8, "Rh_pv and Ir at 400 eV": -29.4, "Rh_sv_GW and Ir_sv_GW at 900 eV": 12.6}}, {"distance_Å": 1.4, "all_electrons_eV": 29.82, "VASP_eV": {"Rh and Ir at 400 eV": 11.11, "Rh_pv and Ir at 400 eV": 22.37, "Rh_sv_GW and Ir_sv_GW at 900 eV": 32.64}, "error_in_%": {"Rh and Ir at 400 eV": -62.7, "Rh_pv and Ir at 400 eV": -25.0, "Rh_sv_GW and Ir_sv_GW at 900 eV": 9.5}}, {"distance_Å": 1.5, "all_electrons_eV": 16.11, "VASP_eV": {"Rh and Ir at 400 eV": 6.354, "Rh_pv and Ir at 400 eV": 13.08, "Rh_sv_GW and Ir_sv_GW at 900 eV": 17.19}, "error_in_%": {"Rh and Ir at 400 eV": -60.6, "Rh_pv and Ir at 400 eV": -18.8, "Rh_sv_GW and Ir_sv_GW at 900 eV": 6.7}}, {"distance_Å": 1.6, "all_electrons_eV": 7.582, "VASP_eV": {"Rh and Ir at 400 eV": 2.887, "Rh_pv and Ir at 400 eV": 6.776, "Rh_sv_GW and Ir_sv_GW at 900 eV": 7.974}, "error_in_%": {"Rh and Ir at 400 eV": -61.9, "Rh_pv and Ir at 400 eV": -10.6, "Rh_sv_GW and Ir_sv_GW at 900 eV": 5.2}}, {"distance_Å": 1.8, "all_electrons_eV": -0.879, "VASP_eV": {"Rh and Ir at 400 eV": -1.751, "Rh_pv and Ir at 400 eV": -0.607, "Rh_sv_GW and Ir_sv_GW at 900 eV": -0.807}}, {"distance_Å": 2.0, "all_electrons_eV": -3.727, "VASP_eV": {"Rh and Ir at 400 eV": -3.872, "Rh_pv and Ir at 400 eV": -3.573, "Rh_sv_GW and Ir_sv_GW at 900 eV": -3.701}}, {"distance_Å": 2.2, "all_electrons_eV": -4.267, "VASP_eV": {"Rh and Ir at 400 eV": -4.287, "Rh_pv and Ir at 400 eV": -4.203, "Rh_sv_GW and Ir_sv_GW at 900 eV": -4.25}}, {"distance_Å": 2.4, "all_electrons_eV": -3.92, "VASP_eV": {"Rh and Ir at 400 eV": -3.925, "Rh_pv and Ir at 400 eV": -3.888, "Rh_sv_GW and Ir_sv_GW at 900 eV": -3.903}}]}, "notes_on_the_results": {"doubts": ["At 1.5, 1.6, 1.8, 2 Å MP2 is over 1.5 eV and over 10% from CCSD(T), so its second order isn't enough there."]}, "run_times": ["a free atom's levels in PySCF, in r²SCAN and then Hartree–Fock, to choose its frozen core, 2 runs (1 atoms): 10 to 23 s each on 16 vCPUs (AMD EPYC).", "all-electron runs of a free atom in PySCF: a search of its configurations in r²SCAN, and then LDA, PBE0, ωB97M-V, Hartree–Fock, MP2 and CCSD(T), 2 runs (1 atoms): 109 to 340 s each on 16 vCPUs (AMD EPYC).", "all-electron runs of the pair at each distance in PySCF: a search of its configurations in r²SCAN, and then LDA, PBE0, ωB97M-V, Hartree–Fock, MP2 and CCSD(T) (2 atoms): 23,814 s on 32 vCPUs (AMD EPYC).", "a search of the pair's configurations, in all-electron Hartree–Fock in PySCF (2 atoms): 9,100 s on 32 vCPUs (AMD EPYC).", "all-electron runs of a free atom in PySCF, from each high-spin filling of its s and d orbitals: r²SCAN, LDA, PBE0, ωB97M-V, Hartree–Fock, MP2 and CCSD(T), 2 runs (1 atoms): 212 to 779 s each on 16 vCPUs (AMD EPYC, Intel Xeon).", "all-electron r²SCAN single points without spin in PySCF, of the pair and its atoms (2 atoms): 564 s on 16 vCPUs (AMD EPYC)."]}